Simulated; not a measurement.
{"formula": "Cs6Ni5F16", "space_group": "Cmce", "property": "magnetic ground state among collinear orders", "method": {"name": "r²SCAN+U (U = 2.4 eV on Ni)", "program": "dft", "known_error": "On oxides and halides with a U in our tests, it told rightly whether a magnet has a net moment or is an antiferromagnet in 158 of 184, missed measured ordered moments by 0.3 μB on average, and gave an order to 10 of 11 that really have none. Its competing phases and elements may have used any of our builds. Put on one zero, their energies agreed within 0.13 meV per atom in nine of ten, but about one magnetic run in fifty ended in another state."}, "notes": ["The moments are spins alone, and a site's is that within a sphere whose radius is about 0.4 of its atom's shortest bond.", "A label such as Ni1 counts that element's sites, in the structure's order.", "In our tests on five chlorides and bromides, the gap in r²SCAN with a U was up to 1.5 eV too narrow. We have tested no fluoride, whose gap may be several eV too narrow."], "caution": "Some of these results are doubtful; see the notes after them.", "values": {"magnetic_order": "antiferromagnetic", "kind_of_order_is_decided_in_this_method": true, "net_moment_μB_per_formula_unit": 0.0, "site_moments_μB": {"Ni1": [1.73, -1.73], "Ni2": [1.73, -1.73], "Ni3": [1.72, -1.72], "F2": [0.06, -0.06], "F3": [0.04, -0.04], "F4": [0.07, -0.07], "F5": [0.07, -0.07], "F6": [0.07, -0.07]}, "list_of_orders": [{"order": "spins opposed in none of the Ni1–Ni2 pairs at 2.63 Å, none of the Ni2–Ni3 pairs at 2.69 Å, all of the Ni3–Ni3 pairs at 4.06 Å, all of the Ni2–Ni2 pairs at 6.26 Å and all at 7.47 Å", "energy_meV_per_magnetic_atom": -8.3}, {"order": "the ground state's order (spins opposed in none of the Ni1–Ni2 pairs at 2.63 Å, none of the Ni2–Ni3 pairs at 2.69 Å, all of the Ni3–Ni3 pairs at 4.06 Å, none of the Ni2–Ni2 pairs at 6.26 Å and all at 7.47 Å)", "energy_meV_per_magnetic_atom": -8.3}, {"order": "spins opposed in none of the Ni1–Ni2 pairs at 2.63 Å, half of the Ni2–Ni3 pairs at 2.69 Å, all of the Ni3–Ni3 pairs at 4.06 Å, none of the Ni2–Ni2 pairs at 6.26 Å and all at 7.47 Å", "energy_meV_per_magnetic_atom": -7.2}, {"order": "parallel spins", "energy_meV_per_magnetic_atom": 0}]}, "structure": {"cell": {"a": 6.186, "b": 14.548, "c": 21.438}, "sites": [["Cs", "8f", 0, 0.0753, 0.322], ["Cs", "8f", 0, 0.1273, 0.8366], ["Cs", "8f", 0, 0.1473, 0.5202], ["Ni", "4a", 0, 0, 0], ["Ni", "8f", 0, 0.1206, 0.0915], ["Ni", "8f", 0, 0.2379, 0.1886], ["F", "8e", 0.25, 0.2339, 0.25], ["F", "8f", 0, 0.0955, 0.1832], ["F", "8f", 0, 0.129, 0.6843], ["F", "8f", 0, 0.139, 0.998], ["F", "16g", 0.2121, 0.2184, 0.1146], ["F", "16g", 0.2147, 0.0204, 0.0687]], "relaxed_in": "r²SCAN+U (U = 2.4 eV on Ni)", "starting_structure": "a calculated one from the Materials Cloud three-dimensional crystals database, as copied in the data set Massive Atomic Diversity"}, "ground_state": {"method": "r²SCAN+U", "program": "dft", "energy_above_hull_meV_per_atom": 3}, "notes_on_the_results": {"notes": ["By their coarse meshes of k-points, the list's energies can be several meV off.", "Spins are parallel out to 2.69 Å, and opposed in all of the Ni3–Ni3 pairs at 4.06 Å and in none of the Ni2–Ni2 pairs at 5.27 Å. The pairs that F bridges at over 140° are Ni–F–Ni at 4.06 Å (177°), all opposed.", "This is the lowest state found from 79 collinear starts. The list's distances and energies, per Ni, are from rougher runs with fewer k-points, on the structure relaxed from parallel spins. With the full k-points, and relaxed only where that promised a gain, this state lies 8.3 meV per Ni below parallel spins. Relaxing this order promised next to no gain, so its structure is the one to which the parallel start relaxed. The list leaves out further states, from −7.2 up."]}}